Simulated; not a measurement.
{"material": "amorphous Nb₀.₇Al₀.₃O₂.₂ on monolayer WSe₂", "family": "amorphous insulators on monolayer channels", "design": {"channel": "WSe2", "host": "Nb", "guest": "Al", "share": 0.3, "nitrogen": 0}, "what": "one periodic stack of amorphous Nb₀.₇Al₀.₃O₂.₂ and monolayer WSe₂, with two interfaces", "formula": "Al12Nb28W12H8O92Se24", "method": "A stack is periodic, with one perfect trigonal prismatic sheet of 12 formula units between the two faces of a film of the insulator. The film was melted and quenched alone by the learned potential PET-MAD, with every mass set to 25 u, and four hydrogens on each face, which extra anions balance (two H₂O in an oxide). Restraints kept it within 21 Å, the anions apart, and each hydrogen on an anion near its face. That potential, with D3's dispersion, laid the sheet on the film and set the stack's height. Then r²SCAN+rVV10 relaxed its atoms for up to about eight steps at Γ, and r²SCAN at one other k-point lined up the sheet and the film's middle by the potentials at their atoms. The insulator's edges are medians over 6 cells of the glass alone, which PET-MAD quenched and r²SCAN relaxed. They are from PBE0 with 1/ε∞ of exact exchange, in one snapshot of PET-MAD's zero-point and 300 K vibrations. The sheet is cut from the 2H crystal, as r²SCAN+rVV10 relaxes that. Its edges are the free sheet's in HSE06, each moved as spin–orbit coupling moves r²SCAN's. The code is our DFT code, but for the crystal, the spin–orbit shifts and the glass's ε∞, which are VASP's.", "check_against_measurements": {"summary": "This method failed its check, against 20 barriers for holes by photoemission on MoS₂ and WS₂ of one or more layers. A change of insulator was 1.31 eV off (root mean square), where 0.5 was allowed and predicting no change gives 1.28. The values were 1.0 eV off, and the worst, one each of TiO₂ and ZnO, 2.5 eV. Three changes of channel on silica were 0.95 eV off, against 0.57. Six conduction edges by internal photoemission were from 0.4 eV too low to 1.4 eV too high. These figures are from before hydrogen was tethered to the anions in the melt. The channel's gap, which the barrier for electrons subtracts, is unchecked, as are the density, the permittivity and the bonds.", "properties": {}}, "caveats": ["The barriers rest on the dipoles of the film's faces, which the potential and the assumed amount of hydrogen set, and the standard errors leave that out. The potential feels no long-range field, and nothing keeps a film unpolarised. So a stack's barriers are for the film's middle, between faces whose own can differ by 2 eV. An insulator that is grown on a sheet may meet it quite differently, and its screening of the sheet's gap isn't included.", "A stack has a gap if r²SCAN gives it over 0.3 eV at its one k-point. The others are averaged in, and the mean is unsound if they are the majority.", "By our own rule, a cell is partly crystallised if its cations' strongest Bragg peak is over half a perfect crystal's. Glassy ones have 0.15 to 0.4 of it, and some lie between.", "The hybrid's gaps of these glasses can miss those of real films by about 2 eV either way. Silica's is 9.9 eV against a measured 8.9 (Afanas'ev and Stesmans, 2000).", "The quick quench leaves defects in some films, such as molecules of water, or silicon with under four anions."], "this_stack": {"electron_barrier_ev": -0.374, "hole_barrier_ev": 4.409, "r2scan_gap_at_one_k_point_ev": 0.638}, "mean_of_all_stacks": {"electron_barrier_ev": -0.098, "hole_barrier_ev": 4.133, "percent_with_a_gap": 100.0}, "partly_crystallised": false, "strongest_bragg_peak_of_the_cations": 0.26, "closest_pair_across_without_hydrogen": {"atoms": "Se–O", "angstrom": 2.92}, "hydrogens_on_no_anion": 0, "oxygens_with_two_or_more_hydrogens": 1, "quench_ps": 13.8, "structure_from_learned_potential": {"lattice_angstrom": [[11.424, 0.0, 0.0], [-5.712, 9.894, 0.0], [0.0, 0.0, 26.885]], "sites_fractional": [["W", 0.1607, 0.685, 0.0666], ["Se", 0.8274, 0.3506, 0.0045], ["Se", 0.8285, 0.3525, 0.1277], ["W", 0.3277, 0.0178, 0.0675], ["Se", 0.9945, 0.6847, 0.0048], ["Se", 0.9946, 0.6843, 0.1287], ["W", 0.1605, 0.1841, 0.0675], ["Se", 0.8281, 0.8505, 0.0048], ["Se", 0.8269, 0.8501, 0.1286], ["W", 0.3271, 0.5176, 0.0669], ["Se", 0.9952, 0.184, 0.0051], ["Se", 0.9926, 0.1842, 0.1289], ["W", 0.4926, 0.85, 0.066], ["Se", 0.1611, 0.5181, 0.0048], ["Se", 0.1603, 0.5184, 0.1285], ["W", 0.4931, 0.3503, 0.0676], ["Se", 0.1613, 0.0178, 0.0056], ["Se", 0.1604, 0.017, 0.1292], ["W", 0.6606, 0.6846, 0.0665], ["Se", 0.327, 0.3501, 0.0056], ["Se", 0.3271, 0.3517, 0.1293], ["W", 0.8284, 0.0172, 0.0667], ["Se", 0.4935, 0.6834, 0.0045], ["Se", 0.4938, 0.6851, 0.1279], ["W", 0.6611, 0.1851, 0.0669], ["Se", 0.3268, 0.852, 0.0047], ["Se", 0.3276, 0.8505, 0.1287], ["W", 0.8292, 0.5184, 0.0662], ["Se", 0.493, 0.1851, 0.0062], ["Se", 0.4951, 0.1843, 0.1294], ["W", 0.9942, 0.8505, 0.0669], ["Se", 0.6597, 0.5165, 0.0051], ["Se", 0.6629, 0.5178, 0.1278], ["W", 0.9942, 0.3512, 0.0666], ["Se", 0.6615, 0.0175, 0.0052], ["Se", 0.6599, 0.0158, 0.1275], ["O", 0.3862, 0.1619, 0.4473], ["Nb", 0.6672, 0.0849, 0.6315], ["O", 0.99, 0.8982, 0.6818], ["O", 0.2217, 0.8993, 0.7067], ["O", 0.3149, 0.7264, 0.5613], ["O", 0.8907, 0.9435, 0.2787], ["Nb", 0.7438, 0.9086, 0.3178], ["O", 0.1443, 0.94, 0.8021], ["Al", 0.1865, 0.7824, 0.3822], ["O", 0.8127, 0.0743, 0.7474], ["Al", 0.9643, 0.0977, 0.4074], ["Nb", 0.5728, 0.5287, 0.6641], ["O", 0.5919, 0.816, 0.7707], ["O", 0.3038, 0.2895, 0.5396], ["Nb", 0.4788, 0.0018, 0.3179], ["O", 0.6452, 0.676, 0.5195], ["O", 0.5829, 0.1268, 0.4846], ["O", 0.5897, 0.421, 0.713], ["O", 0.5871, 0.9881, 0.5738], ["O", 0.0976, 0.2176, 0.4522], ["Al", 0.1555, 0.734, 0.6821], ["O", 0.5886, 0.0644, 0.3987], ["O", 0.0271, 0.6584, 0.2504], ["O", 0.0948, 0.125, 0.6088], ["Al", 0.9415, 0.0898, 0.571], ["Nb", 0.3102, 0.682, 0.4899], ["Nb", 0.191, 0.3344, 0.4995], ["O", 0.3655, 0.8688, 0.3733], ["O", 0.8581, 0.3979, 0.2959], ["O", 0.0542, 0.6042, 0.7235], ["O", 0.045, 0.7262, 0.6345], ["O", 0.1564, 0.4814, 0.4752], ["O", 0.1414, 0.6179, 0.8278], ["Nb", 0.4518, 0.3382, 0.4177], ["O", 0.1444, 0.0163, 0.523], ["Nb", 0.9794, 0.2167, 0.7588], ["O", 0.3488, 0.9003, 0.8317], ["O", 0.7739, 0.4948, 0.5445], ["O", 0.6354, 0.3172, 0.4032], ["O", 0.8143, 0.9524, 0.3797], ["O", 0.8752, 0.8815, 0.7626], ["O", 0.1929, 0.4505, 0.3742], ["O", 0.6833, 0.2542, 0.5917], ["O", 0.3003, 0.2676, 0.3749], ["Al", 0.9649, 0.5757, 0.3052], ["O", 0.6714, 0.9506, 0.6695], ["Al", 0.0057, 0.3367, 0.5994], ["O", 0.1518, 0.0974, 0.2958], ["Nb", 0.2196, 0.2671, 0.6585], ["Nb", 0.0619, 0.9775, 0.751], ["O", 0.8298, 0.5692, 0.3409], ["O", 0.8613, 0.9962, 0.5134], ["Al", 0.0984, 0.9466, 0.4639], ["Nb", 0.1501, 0.7878, 0.842], ["O", 0.8751, 0.9164, 0.5934], ["Al", 0.2815, 0.1278, 0.5639], ["O", 0.7894, 0.4282, 0.7722], ["Nb", 0.6487, 0.3022, 0.5317], ["O", 0.7986, 0.3211, 0.4942], ["O", 0.6333, 0.1952, 0.312], ["O", 0.3775, 0.893, 0.4879], ["O", 0.9, 0.3777, 0.4], ["O", 0.3811, 0.0904, 0.3582], ["Nb", 0.5207, 0.0456, 0.8422], ["O", 0.5861, 0.9232, 0.3019], ["O", 0.0664, 0.0148, 0.4087], ["O", 0.1972, 0.1271, 0.7069], ["Nb", 0.3454, 0.0684, 0.6755], ["O", 0.9281, 0.8117, 0.4728], ["Nb", 0.8278, 0.8212, 0.5237], ["O", 0.376, 0.4249, 0.6794], ["O", 0.3443, 0.5322, 0.5368], ["O", 0.6147, 0.172, 0.7928], ["O", 0.3488, 0.214, 0.6314], ["O", 0.9803, 0.3589, 0.7924], ["O", 0.2198, 0.9796, 0.6097], ["Nb", 0.4961, 0.4955, 0.5289], ["O", 0.9206, 0.7447, 0.5673], ["O", 0.385, 0.148, 0.841], ["Nb", 0.6924, 0.3925, 0.336], ["O", 0.5629, 0.1233, 0.9066], ["O", 0.5561, 0.3888, 0.4928], ["O", 0.0363, 0.2661, 0.5443], ["O", 0.067, 0.1312, 0.7866], ["O", 0.537, 0.4648, 0.5919], ["O", 0.3812, 0.427, 0.4576], ["O", 0.9686, 0.4645, 0.6038], ["O", 0.6012, 0.4115, 0.2804], ["O", 0.8468, 0.1425, 0.4351], ["Nb", 0.0305, 0.896, 0.6163], ["O", 0.561, 0.4641, 0.3661], ["Nb", 0.8833, 0.5691, 0.6002], ["O", 0.4463, 0.1687, 0.7295], ["O", 0.3835, 0.9694, 0.2647], ["Al", 0.7803, 0.2275, 0.2761], ["Nb", 0.6447, 0.2921, 0.7358], ["O", 0.1148, 0.2976, 0.2726], ["Nb", 0.5373, 0.5359, 0.2962], ["O", 0.0883, 0.6163, 0.3534], ["Nb", 0.4183, 0.02, 0.429], ["O", 0.2719, 0.6886, 0.6616], ["O", 0.3576, 0.4561, 0.3044], ["O", 0.0724, 0.2688, 0.6991], ["Al", 0.2074, 0.3306, 0.336], ["O", 0.6388, 0.7143, 0.3196], ["O", 0.6679, 0.6981, 0.6938], ["O", 0.8403, 0.1223, 0.2944], ["O", 0.209, 0.912, 0.4283], ["O", 0.8679, 0.1683, 0.6117], ["Al", 0.999, 0.1235, 0.2914], ["O", 0.9659, 0.6793, 0.8114], ["O", 0.4406, 0.1369, 0.55], ["Nb", 0.7184, 0.8708, 0.7267], ["O", 0.1794, 0.4115, 0.6205], ["Nb", 0.0852, 0.4945, 0.4068], ["O", 0.4793, 0.0405, 0.6508], ["O", 0.7161, 0.2331, 0.6884], ["O", 0.7316, 0.2012, 0.2145], ["O", 0.5494, 0.5802, 0.2271], ["O", 0.0431, 0.1921, 0.3537], ["O", 0.1273, 0.8031, 0.9045], ["Nb", 0.744, 0.2189, 0.4333], ["O", 0.4539, 0.7116, 0.4602], ["Al", 0.4783, 0.0091, 0.5341], ["O", 0.4862, 0.6455, 0.6264], ["Nb", 0.1901, 0.0388, 0.3526], ["O", 0.1285, 0.8605, 0.3376], ["O", 0.1803, 0.6793, 0.4368], ["O", 0.7543, 0.5417, 0.6448], ["Nb", 0.3198, 0.61, 0.6116], ["Nb", 0.983, 0.5374, 0.7843], ["O", 0.6172, 0.9564, 0.8474], ["H", 0.1752, 0.327, 0.2447], ["H", 0.6095, 0.5721, 0.204], ["H", 0.0927, 0.7532, 0.2527], ["H", 0.6455, 0.1211, 0.2099], ["H", 0.6116, 0.8908, 0.8212], ["H", 0.4152, 0.2301, 0.8224], ["H", 0.2957, 0.0847, 0.8273], ["H", 0.6137, 0.1001, 0.9295]]}, "structure_after_r2scan": {"lattice_angstrom": [[11.424, 0.0, 0.0], [-5.712, 9.894, 0.0], [0.0, 0.0, 26.885]], "sites_fractional": [["W", 0.1592, 0.689, 0.0666], ["Se", 0.8262, 0.3547, 0.0042], ["Se", 0.8274, 0.3571, 0.1288], ["W", 0.3264, 0.0215, 0.0674], ["Se", 0.9933, 0.6887, 0.004], ["Se", 0.993, 0.6883, 0.1289], ["W", 0.1595, 0.1883, 0.0672], ["Se", 0.8264, 0.8549, 0.0044], ["Se", 0.8262, 0.8548, 0.1291], ["W", 0.3264, 0.5217, 0.0669], ["Se", 0.9936, 0.1883, 0.0048], ["Se", 0.9924, 0.1884, 0.1292], ["W", 0.4909, 0.8534, 0.0665], ["Se", 0.1595, 0.5216, 0.0047], ["Se", 0.159, 0.5219, 0.1288], ["W", 0.4917, 0.3545, 0.0676], ["Se", 0.1599, 0.0217, 0.005], ["Se", 0.1587, 0.0206, 0.1293], ["W", 0.6592, 0.6897, 0.0666], ["Se", 0.3261, 0.3546, 0.0051], ["Se", 0.3252, 0.3551, 0.1296], ["W", 0.8274, 0.0213, 0.0668], ["Se", 0.4919, 0.6877, 0.0043], ["Se", 0.4924, 0.6888, 0.129], ["W", 0.6602, 0.19, 0.0673], ["Se", 0.3255, 0.8558, 0.0044], ["Se", 0.3257, 0.8541, 0.1292], ["W", 0.8284, 0.5224, 0.0661], ["Se", 0.4919, 0.1894, 0.0059], ["Se", 0.4933, 0.1882, 0.1299], ["W", 0.9923, 0.8541, 0.0667], ["Se", 0.6586, 0.5212, 0.005], ["Se", 0.662, 0.5231, 0.1277], ["W", 0.9922, 0.3548, 0.0667], ["Se", 0.6598, 0.0217, 0.0056], ["Se", 0.6589, 0.0201, 0.1282], ["O", 0.3805, 0.1662, 0.4499], ["Nb", 0.6689, 0.0844, 0.6316], ["O", 0.9935, 0.8912, 0.682], ["O", 0.23, 0.885, 0.7045], ["O", 0.2985, 0.7117, 0.5635], ["O", 0.9044, 0.951, 0.2763], ["Nb", 0.7579, 0.9195, 0.3155], ["O", 0.1607, 0.9608, 0.7989], ["Al", 0.1845, 0.7886, 0.3836], ["O", 0.8003, 0.0593, 0.7432], ["Al", 0.9704, 0.1003, 0.406], ["Nb", 0.5732, 0.5107, 0.6599], ["O", 0.5756, 0.7971, 0.7643], ["O", 0.3026, 0.2956, 0.5443], ["Nb", 0.485, 0.0067, 0.3224], ["O", 0.6429, 0.6708, 0.5211], ["O", 0.5759, 0.1318, 0.4871], ["O", 0.5806, 0.4026, 0.7087], ["O", 0.5852, 0.9903, 0.5741], ["O", 0.1007, 0.2236, 0.4507], ["Al", 0.1666, 0.7224, 0.6787], ["O", 0.5833, 0.0603, 0.4042], ["O", 0.0362, 0.6669, 0.2511], ["O", 0.1007, 0.1255, 0.609], ["Al", 0.9434, 0.085, 0.5702], ["Nb", 0.3026, 0.6806, 0.4903], ["Nb", 0.1914, 0.3386, 0.4987], ["O", 0.3632, 0.8721, 0.3754], ["O", 0.8633, 0.4038, 0.2976], ["O", 0.0552, 0.5819, 0.7145], ["O", 0.0577, 0.724, 0.6314], ["O", 0.1462, 0.4787, 0.4743], ["O", 0.1221, 0.611, 0.8231], ["Nb", 0.4582, 0.3478, 0.4208], ["O", 0.1407, 0.0168, 0.5257], ["Nb", 0.9624, 0.2085, 0.7548], ["O", 0.352, 0.8961, 0.8276], ["O", 0.7838, 0.4985, 0.5431], ["O", 0.6281, 0.3156, 0.4075], ["O", 0.8222, 0.9587, 0.3784], ["O", 0.8618, 0.8706, 0.7601], ["O", 0.1535, 0.4269, 0.3734], ["O", 0.6848, 0.2565, 0.5934], ["O", 0.3123, 0.2803, 0.3746], ["Al", 0.966, 0.5824, 0.3044], ["O", 0.6645, 0.9403, 0.6653], ["Al", 0.0057, 0.33, 0.5987], ["O", 0.1717, 0.0986, 0.2878], ["Nb", 0.2184, 0.262, 0.6597], ["Nb", 0.0516, 0.9736, 0.7524], ["O", 0.8289, 0.5771, 0.3385], ["O", 0.8583, 0.9905, 0.5133], ["Al", 0.0975, 0.9473, 0.4661], ["Nb", 0.1531, 0.7942, 0.8332], ["O", 0.8821, 0.9141, 0.5931], ["Al", 0.2783, 0.1317, 0.567], ["O", 0.7805, 0.434, 0.7702], ["Nb", 0.644, 0.3075, 0.535], ["O", 0.7929, 0.3142, 0.4971], ["O", 0.6493, 0.2, 0.3209], ["O", 0.3755, 0.8932, 0.4915], ["O", 0.8797, 0.3936, 0.4012], ["O", 0.3805, 0.0941, 0.3614], ["Nb", 0.5247, 0.0381, 0.8422], ["O", 0.6006, 0.938, 0.3051], ["O", 0.0698, 0.0173, 0.4125], ["O", 0.1933, 0.1211, 0.7089], ["Nb", 0.3452, 0.0609, 0.6787], ["O", 0.9282, 0.8082, 0.4739], ["Nb", 0.8271, 0.8158, 0.5244], ["O", 0.3753, 0.4288, 0.6752], ["O", 0.3333, 0.5305, 0.5337], ["O", 0.6305, 0.1699, 0.7946], ["O", 0.3507, 0.2115, 0.6359], ["O", 0.9638, 0.3529, 0.7853], ["O", 0.2247, 0.9801, 0.6105], ["Nb", 0.4913, 0.4972, 0.5355], ["O", 0.9248, 0.7428, 0.5675], ["O", 0.396, 0.1399, 0.8385], ["Nb", 0.7, 0.3954, 0.3405], ["O", 0.5666, 0.1122, 0.9057], ["O", 0.5559, 0.3979, 0.495], ["O", 0.035, 0.2594, 0.5436], ["O", 0.0481, 0.1234, 0.7852], ["O", 0.5496, 0.4342, 0.5903], ["O", 0.3791, 0.43, 0.461], ["O", 0.9736, 0.4607, 0.6019], ["O", 0.588, 0.3964, 0.2904], ["O", 0.8586, 0.1623, 0.4287], ["Nb", 0.0356, 0.89, 0.6167], ["O", 0.5719, 0.4807, 0.3736], ["Nb", 0.8908, 0.5668, 0.5994], ["O", 0.4429, 0.155, 0.7346], ["O", 0.3951, 0.9808, 0.2686], ["Al", 0.7867, 0.231, 0.2789], ["Nb", 0.6411, 0.2804, 0.7385], ["O", 0.1369, 0.3073, 0.2735], ["Nb", 0.544, 0.5418, 0.3017], ["O", 0.0844, 0.6224, 0.3551], ["Nb", 0.4111, 0.0234, 0.432], ["O", 0.2927, 0.6846, 0.6621], ["O", 0.3696, 0.4872, 0.3153], ["O", 0.0651, 0.2585, 0.6966], ["Al", 0.2177, 0.3419, 0.3369], ["O", 0.6561, 0.7248, 0.3163], ["O", 0.6547, 0.6837, 0.6874], ["O", 0.8627, 0.1361, 0.2938], ["O", 0.2086, 0.9092, 0.4337], ["O", 0.868, 0.1622, 0.6115], ["Al", 0.0183, 0.1283, 0.2858], ["O", 0.9851, 0.7068, 0.7892], ["O", 0.4383, 0.1423, 0.5527], ["Nb", 0.7063, 0.8552, 0.7225], ["O", 0.1788, 0.406, 0.6191], ["Nb", 0.0681, 0.4944, 0.4077], ["O", 0.482, 0.0426, 0.6519], ["O", 0.7173, 0.2253, 0.6909], ["O", 0.7203, 0.1999, 0.2199], ["O", 0.5396, 0.5536, 0.2319], ["O", 0.068, 0.1734, 0.3505], ["O", 0.108, 0.801, 0.8931], ["Nb", 0.7387, 0.2203, 0.4351], ["O", 0.4452, 0.7115, 0.4596], ["Al", 0.4753, 0.0141, 0.536], ["O", 0.4919, 0.6165, 0.6073], ["Nb", 0.1918, 0.0562, 0.3507], ["O", 0.1288, 0.8739, 0.3421], ["O", 0.1752, 0.6793, 0.4376], ["O", 0.7663, 0.5425, 0.6456], ["Nb", 0.3215, 0.5986, 0.6094], ["Nb", 0.9775, 0.5401, 0.776], ["O", 0.6127, 0.9398, 0.8438], ["H", 0.1916, 0.3501, 0.2448], ["H", 0.5813, 0.5252, 0.2069], ["H", 0.0993, 0.7623, 0.2509], ["H", 0.6246, 0.14, 0.2169], ["H", 0.6, 0.8696, 0.8191], ["H", 0.4172, 0.2297, 0.8474], ["H", 0.3208, 0.1014, 0.8147], ["H", 0.6064, 0.0853, 0.9324]]}, "definitions": "The barrier for holes is the channel's valence edge less the insulator's, and that for electrons is the insulator's conduction edge less the channel's. By our own rule, the glass's valence edge passes over one filled level for every 20 anions, which in oxides usually puts it 0.2 to 0.7 eV under the highest, and with nitrogen can put it further. Its conduction edge passes over up to as many empty levels that are spread over fewer than ten atoms.", "run_times": ["r²SCAN and HSE06 on the channel in our DFT code, 2 runs (3 to 12 atoms): 24 to 45 s each on 16 vCPUs (AMD EPYC, Intel Xeon).", "melt, quench and vibrations of the glass with PET-MAD, 6 runs (96 atoms): 1,932 to 2,363 s each on 4 vCPUs (AMD EPYC).", "r²SCAN relaxation of the glass in our DFT code, 6 runs (96 atoms): 235 to 810 s each on 16 vCPUs (AMD EPYC, Intel Xeon).", "levels of the glass in our DFT code, once with HSE06 and twice with dielectric-dependent PBE0, 6 runs (96 atoms): 204 to 432 s each on 16 vCPUs (AMD EPYC, Intel Xeon).", "melt and quench of the film with PET-MAD, 16 runs (140 atoms): 1,590 to 2,674 s each on 4 vCPUs (AMD EPYC).", "relaxation of the sheet on the film with PET-MAD and D3, 16 runs (176 atoms): 447 to 1,049 s each on 4 vCPUs (AMD EPYC).", "r²SCAN+rVV10 relaxation of the stack in our DFT code, 16 runs (176 atoms): 77 to 198 s each on 16 vCPUs (AMD EPYC, Intel Xeon)."]}